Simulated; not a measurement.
{"material": "Al0.75Sc0.25N with La on 16.7% of the cation sites, as a (0001) film at +1% biaxial strain", "wanted": "its permittivity, stiffness and piezoelectric constants", "series": ["Wurtzites with 8 La on cation sites, in a cell of 48 formula units, as a film at +1% strain: the host changes", "Al0.75Sc0.25N with 8 X on cation sites, in a cell of 48 formula units, as a film at +1% strain: the element X changes", "Al0.75Sc0.25N with n La on cation sites, in a cell of 48 formula units, as a film at +1% strain: the number n changes", "Al0.75Sc0.25N with 8 La on cation sites, in a cell of 48 formula units, as a film: the strain changes"], "method": "Plane-wave PAW DFT in our DFT code, at 0 K, in a neutral periodic cell of 48 formula units, Al28Sc12La8N48, with a smooth cutoff centred at 570 eV (510 in HSE06). Structures were searched with the learned potential PET-MAD, and relaxed on the forces of r²SCAN+rVV10. The cations are in one fixed quasi-random arrangement. The film is a bulk cell with no surfaces, whose plane is held at this strain from the same composition's stress-free wurtzite phase (positive is tensile). Its height is free. Values in r²SCAN, PBEsol and LDA are each relaxed again in that functional, on its own lattice. Gaps are between the last filled and the first empty level on four k-points that include Γ, after a search for lower electronic states, and HSE06's are on the r²SCAN+rVV10 structures. Optical permittivities and Born charges are by perturbation theory, on k-points that our DFT code refines. The ions' harmonic response, the stiffness and the Berry phases are by finite differences on the k-point (¼, ¼, ¼).", "definitions": "Permittivities are relative and at fixed strain, stiffnesses are at fixed field, and piezoelectric constants are the proper ones. All are those of one domain, with no part from moving walls, hopping defects or a change of phase. Axis 3 is c, from a cation to the anion that it bonds along c, and the tensors are averaged about it. d33f = e33/C33 and e31f = e31 − e33·C13/C33 are a clamped film's, kt² = e33²/(e33² + ε₀·ε33·C33), and the sound speed is the longitudinal one at open circuit. Stiffnesses are the slopes of the stress in the strained state, and C13 is that of σ3. The effective polar frequency is that at which one vibration with all the Born charges' strength would give the ions' part of the permittivity. The shifts are means along axis 3, for a field or a strain along it, and linearity is tested only there. Coordinations are Hoppe's effective ones.", "known_errors": ["Mean errors of r²SCAN+rVV10 against measurements at room temperature, with marks that were set beforehand: undoped wurtzites' stiffness, 5% on 15 values (mark 10%); undoped wurtzites' piezoelectric constants, 17% on 6 values (mark 20%); undoped wurtzites' static permittivity, 8% on 5 values (mark 15%); AlScN's stiffness, 5% on 14 values (mark 10%) and 8% on 6 changes with doping (mark 50%); AlScN's piezoelectric constants e, 10% on 11 values (mark 20%) and 22% on 2 changes with doping (mark 50%); AlScN's piezoelectric constants d, 13% on 7 values (mark 30%); d33 in wurtzite alloys other than AlScN, 57% on 4 values (mark 30%), which misses; their gain in d33, 37% on 6 changes with doping (mark 50%); AlN alloys' coupling, 36% on 7 values (mark 30%) and 65% on 2 changes with doping (mark 50%), which misses; AlN alloys' sound speed, 6% on 5 values (mark 7%) and 20% on 3 changes with doping (mark 50%); AlN alloys' static permittivity, 19% on 8 values (mark 20%); wurtzites' optical permittivity, 12% on 11 values (mark 10%) and 37% on 5 changes with doping (mark 50%), which misses.", "For AlN and its alloys alone, the sizes were off by these amounts: static permittivity −35 to +15% (9 values); constants e −13 to +24% (14 values); constants d −22 to +28% (9 values); coupling −4 to +94% (7 values); stiffness −16 to +14% (19 values); optical permittivity −6 to −3% (3 values).", "Most alloys' measured values are films' or resonators', and laboratories differ by up to about half, so that error may not all be the method's. Strained films, GaN's piezoelectric constants and hosts other than AlN, GaN and ZnO weren't checked against measurements.", "Against denser k-meshes, in three alloys, the semilocal permittivities, stiffnesses and e33 moved by 0.2% at most, and the shears' e by under 2%.", "In 8 polar cells VASP, along our DFT code's patterns of shifts, differed on average by 12.6% in the ions' part of ε33, 1.2% in e33 and 0.3% in C33.", "In 12 nitride alloys, the standard deviation between two or three quasi-random arrangements was 0 to 8% in e33, 1 to 12% in d33f and 0 to 5% in ε33."], "phases": {"wurtzite": {"static_permittivity_33": {"r²SCAN+rVV10": 16.5, "r²SCAN": 16.68, "PBEsol": 17.58, "LDA": 17.26}, "static_permittivity_11": {"r²SCAN+rVV10": 12.89, "r²SCAN": 12.95, "PBEsol": 13.52, "LDA": 13.35}, "optical_permittivity_33": {"r²SCAN+rVV10": 5.8, "r²SCAN": 5.76, "PBEsol": 6.41, "LDA": 6.37}, "optical_permittivity_11": {"r²SCAN+rVV10": 5.69, "r²SCAN": 5.65, "PBEsol": 6.25, "LDA": 6.24}, "e33_C_per_m2": {"r²SCAN+rVV10": 2.25, "r²SCAN": 2.18, "PBEsol": 2.45, "LDA": 2.57}, "e31_C_per_m2": {"r²SCAN+rVV10": -0.62, "r²SCAN": -0.58, "PBEsol": -0.66, "LDA": -0.7}, "e15_C_per_m2": {"r²SCAN+rVV10": -0.49, "r²SCAN": -0.45, "PBEsol": -0.49, "LDA": -0.53}, "d33f_pm_per_V": {"r²SCAN+rVV10": 11.23, "r²SCAN": 10.92, "PBEsol": 13.69, "LDA": 13.91}, "e31f_C_per_m2": {"r²SCAN+rVV10": -1.88, "r²SCAN": -1.78, "PBEsol": -2.19, "LDA": -2.35}, "thickness_coupling_kt2_percent": {"r²SCAN+rVV10": 14.7, "r²SCAN": 13.9, "PBEsol": 17.7, "LDA": 19.0}, "C33_GPa": {"r²SCAN+rVV10": 200, "r²SCAN": 200, "PBEsol": 179, "LDA": 185}, "C11_GPa": {"r²SCAN+rVV10": 215, "r²SCAN": 215, "PBEsol": 207, "LDA": 215}, "C12_GPa": {"r²SCAN+rVV10": 124, "r²SCAN": 120, "PBEsol": 122, "LDA": 130}, "C13_GPa": {"r²SCAN+rVV10": 113, "r²SCAN": 110, "PBEsol": 112, "LDA": 118}, "C44_GPa": {"r²SCAN+rVV10": 70, "r²SCAN": 71, "PBEsol": 67, "LDA": 68}, "sound_speed_along_c_km_per_s": {"r²SCAN+rVV10": 7.53, "r²SCAN": 7.52, "PBEsol": 7.23, "LDA": 7.31}, "gap_eV": {"r²SCAN+rVV10": 2.51, "r²SCAN": 2.54, "PBEsol": 2.08, "LDA": 2.12, "HSE06": 3.28}, "lattice_constants_A": {"r²SCAN+rVV10": [3.397, 5.151], "r²SCAN": [3.403, 5.165], "PBEsol": [3.401, 5.119], "LDA": [3.373, 5.071]}, "what_explains_them_in_r²SCAN+rVV10": {"c_over_a": 1.516, "mean_u": 0.3977, "least_and_most_buckling_of_a_column_A": [0.2, 0.72], "volume_per_cation_site_A3": 25.74, "density_g_per_cm3": 4.137, "by_element": {"Al": {"coordination": 3.9, "bond_A": 1.929, "bader_charge_e": 2.48, "born_charge_11_33_e": [2.67, 2.75], "shift_against_N_pm_per_MV_per_cm": 0.38, "shift_against_N_pm_per_percent_of_strain": 1.06}, "La": {"coordination": 4.1, "bond_A": 2.352, "bader_charge_e": 1.8, "born_charge_11_33_e": [3.87, 3.86], "shift_against_N_pm_per_MV_per_cm": 0.54, "shift_against_N_pm_per_percent_of_strain": 1.63}, "Sc": {"coordination": 4.0, "bond_A": 2.114, "bader_charge_e": 1.88, "born_charge_11_33_e": [3.08, 3.36], "shift_against_N_pm_per_MV_per_cm": 0.62, "shift_against_N_pm_per_percent_of_strain": 2.18}, "N": {"coordination": 3.4, "bond_A": 1.979, "bader_charge_e": -2.22, "born_charge_11_33_e": [-2.97, -3.09]}}, "mean_stress_in_the_plane_GPa": 2.2, "effective_polar_frequency_11_33_per_cm": [479, 408], "ions'_part_of_the_permittivity_33": {"linear": 10.71, "between fields of ±1 MV/cm": 10.67}, "with_the_ions_clamped": {"e33_C_per_m2": -0.59, "C33_GPa": 324}, "ions'_part_of_e33_C_per_m2": {"linear": 2.84, "between strains of ±0.5%": 2.85}}}}, "changes": {"from": "Al0.75Sc0.25N with La on 16.7% of the cation sites, as a (0001) film at 0% biaxial strain", "the wurtzite phase's static permittivity along c": {"r²SCAN+rVV10": 0.46, "r²SCAN": 0.47, "PBEsol": 0.57, "LDA": 0.57, "methods_agree_on_the_sign": "yes"}, "the wurtzite phase's e33, in C/m²": {"r²SCAN+rVV10": 0.26, "r²SCAN": 0.25, "PBEsol": 0.29, "LDA": 0.3, "methods_agree_on_the_sign": "yes"}, "the wurtzite phase's d33 with its plane clamped, in pm/V": {"r²SCAN+rVV10": 1.99, "r²SCAN": 1.91, "PBEsol": 2.62, "LDA": 2.66, "methods_agree_on_the_sign": "yes"}, "the wurtzite phase's thickness coupling kt², in %": {"r²SCAN+rVV10": 3.2, "r²SCAN": 3.1, "PBEsol": 4.0, "LDA": 4.3, "methods_agree_on_the_sign": "yes"}, "the wurtzite phase's C33, in GPa": {"r²SCAN+rVV10": -15, "r²SCAN": -15, "PBEsol": -16, "LDA": -17, "methods_agree_on_the_sign": "yes"}}, "r²SCAN+rVV10_structure_of_the_wurtzite_phase": {"cell_A": [[10.192, 0.0, 0.0], [0.0, 11.769, 0.0], [0.0, 0.0, 10.301]], "fractional_positions": {"Al": "0.0034 0.0024 0.0061; 0.1628 0.2412 0.0210; 0.9928 0.1540 0.2491; 0.1697 0.4129 0.2319; 0.9955 0.0007 0.4994; 0.9971 0.1476 0.7546; 0.0031 0.4873 0.0216; 0.1641 0.9283 0.2556; 0.0121 0.5130 0.5042; 0.1602 0.7605 0.5154; 0.0000 0.6771 0.7625; 0.1579 0.9223 0.7499; 0.3486 0.1636 0.2536; 0.5012 0.4041 0.2654; 0.5162 0.2477 0.4943; 0.3370 0.4965 0.0228; 0.4944 0.7575 0.0122; 0.5010 0.9245 0.2498; 0.4842 0.7529 0.4932; 0.4890 0.9181 0.7616; 0.8483 0.2387 0.0074; 0.6688 0.1705 0.2421; 0.8352 0.2400 0.4952; 0.6743 0.1567 0.7613; 0.8316 0.7624 0.0132; 0.8331 0.9326 0.2436; 0.6560 0.4923 0.4888; 0.8466 0.9207 0.7742", "La": "0.1680 0.2508 0.4771; 0.1778 0.4201 0.7731; 0.0125 0.6738 0.2410; 0.6652 0.0171 0.5077; 0.8448 0.3983 0.7312; 0.6665 0.4878 0.9995; 0.8224 0.7529 0.5003; 0.6579 0.6750 0.7575", "Sc": "0.1686 0.7572 0.9782; 0.3200 0.9961 0.0083; 0.4918 0.2493 0.9934; 0.3349 0.9874 0.4866; 0.3295 0.1558 0.7482; 0.4937 0.4059 0.7164; 0.3340 0.6847 0.2410; 0.3356 0.5165 0.4693; 0.3339 0.6758 0.7382; 0.6671 0.9989 0.9843; 0.8379 0.3975 0.2617; 0.6533 0.6729 0.2370", "N": "0.0055 0.0014 0.1906; 0.1692 0.2386 0.2121; 0.9758 0.1517 0.4313; 0.1579 0.4422 0.4254; 0.9974 0.9950 0.6915; 0.1488 0.2288 0.7061; 0.0026 0.1603 0.9482; 0.1723 0.4121 0.0065; 0.0034 0.4803 0.2006; 0.1879 0.7873 0.1724; 0.0195 0.6687 0.4659; 0.1470 0.9155 0.4433; 0.0093 0.5317 0.6886; 0.1554 0.7628 0.7117; 0.9875 0.6551 0.9615; 0.1496 0.9287 0.9322; 0.3325 0.0055 0.2162; 0.5013 0.2505 0.1964; 0.3746 0.1573 0.4384; 0.5027 0.4027 0.4516; 0.3278 0.9873 0.6994; 0.5201 0.2254 0.6840; 0.3165 0.1668 0.9540; 0.4607 0.4123 0.9246; 0.3454 0.4925 0.2116; 0.4944 0.7730 0.1913; 0.3171 0.6954 0.4492; 0.4993 0.9000 0.4288; 0.3442 0.5145 0.6681; 0.4860 0.7780 0.6761; 0.3485 0.6559 0.9576; 0.4846 0.9055 0.9440; 0.6608 0.0094 0.2024; 0.8380 0.2270 0.1886; 0.6755 0.2014 0.4209; 0.8474 0.4141 0.4697; 0.6667 0.9907 0.7515; 0.8325 0.2008 0.6764; 0.6821 0.1810 0.9423; 0.8680 0.3945 0.9659; 0.6595 0.4840 0.2230; 0.8189 0.7760 0.2003; 0.6209 0.6483 0.4444; 0.8500 0.9319 0.4247; 0.6574 0.4911 0.6758; 0.8547 0.7687 0.7295; 0.6645 0.6907 0.9916; 0.8510 0.9185 0.9589"}}, "run_times": ["one phase's search with PET-MAD, and its r²SCAN+rVV10 relaxations in our DFT code, 2 runs (96 atoms): 244 to 362 s each on 4 vCPUs (AMD EPYC).", "one phase's r²SCAN+rVV10 relaxations in our DFT code as a clamped film, with starts and steps from PET-MAD (96 atoms): 197 s on 4 vCPUs (AMD EPYC).", "r²SCAN+rVV10 relaxations and responses to fields and strains, for 1 phase, in our DFT code (96 atoms): 735 s on 16 vCPUs (AMD EPYC).", "the phases relaxed again in r²SCAN, in our DFT code, with steps from PET-MAD (96 atoms): 174 s on 8 vCPUs (Intel Xeon).", "r²SCAN relaxations and responses to fields and strains, for 1 phase, in our DFT code (96 atoms): 1,379 s on 16 vCPUs (Intel Xeon).", "the phases relaxed again in PBEsol, in our DFT code, with steps from PET-MAD (96 atoms): 464 s on 8 vCPUs (Intel Xeon).", "PBEsol relaxations and responses to fields and strains, for 1 phase, in our DFT code (96 atoms): 944 s on 16 vCPUs (AMD EPYC).", "the phases relaxed again in LDA, in our DFT code, with steps from PET-MAD (96 atoms): 452 s on 8 vCPUs (Intel Xeon).", "LDA relaxations and responses to fields and strains, for 1 phase, in our DFT code (96 atoms): 318 s on 16 vCPUs (AMD EPYC).", "HSE06 single points in our DFT code, with a search for lower electronic states (96 atoms): 587 s on 16 vCPUs (Intel Xeon)."]}